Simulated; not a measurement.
{"formula": "RbKTe", "space_group": "Pnma", "property": "Bader charges", "method": {"name": "r²SCAN+rVV10, with Bader's analysis of the density", "program": "our DFT code", "known_error": "In our tests on over 100 crystals, our DFT code's and VASP's mean charges of an element differed by 0.01 e in the median, and by about 0.3 e at most, in perchlorates, where our DFT code's match a calculation with all the electrons."}, "notes": ["A Bader charge is not an oxidation state: in a salt it's usually smaller, and in an alloy it also counts how the atoms share the space.", "Our own script averages the atoms' charges, and gives any maximum of the density on a bond between two like atoms of a non-metal or metalloid to those atoms.", "The values leave out spin–orbit coupling.", "The remaining notes are on the crystal's structure and ground state.", "The gap in r²SCAN+rVV10 is typically 20 to 30% too narrow, by our tests.", "With spin–orbit coupling a gap in r²SCAN+rVV10 is usually too narrow, so it needn't be nearer the real one than the gap without."], "values": {"mean_charges_e": {"Rb": 0.76, "K": 0.76, "Te": -1.52}, "mean_basin_volumes_Å3": {"Rb": 33.6, "K": 24.4, "Te": 68.3}}, "structure": {"cell": {"a": 8.906, "b": 5.451, "c": 10.41}, "sites": [["Rb", "4c", 0.0238, 0.25, 0.1837], ["K", "4c", 0.1506, 0.25, 0.5736], ["Te", "4c", 0.2607, 0.25, 0.889]], "relaxed_in": "r²SCAN+rVV10", "starting_structure": "a calculated one from the Alexandria database"}, "ground_state": {"method": "r²SCAN+rVV10", "program": "our DFT code", "energy_above_hull_meV_per_atom": 0, "magnetic_order": "none"}, "run_times": {"this_property": ["Our DFT code, r²SCAN+rVV10 single point with Bader charges (12 atoms, 90 k-points): 33 s on 4 vCPUs (AMD EPYC)."]}}